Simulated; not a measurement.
{"formula": "Y2ZrRh2", "space_group": "Immm", "property": "optical response and colour of a metal", "method": {"name": "r²SCAN", "program": "dft", "known_error": "In our tests on 21 metals, its reflectance near 633 nm missed the measured one by 4 percentage points in the median, but by 19 to 28 in copper, TiN and AuAl₂, and in an earlier test by 38 in VN."}, "notes": ["The spectrum is that of independent particles, without local fields or spin–orbit coupling. The free electrons' damping isn't calculated, but taken as 0.1 eV. The transitions between bands are smeared by 0.1 eV, and their lifetimes, which would smooth peaks and dips, are left out.", "A reflectance is a flat surface's at normal incidence, and the colour is that of its mirror reflection in daylight. They and ε are means over polarisations. The film is free-standing and has that mean ε, and the sunlight is AM1.5G. The sphere is far smaller than the wavelength, and a value for a range is a mean over photon energy.", "The lowest plasmon is taken as the first energy at which ε₁ rises through zero with an ε₂ under 2, or under 5 if that zero is sharp. The strongest peak of energy loss can lie far higher. Over 8 eV ε₁ often grazes zero, so the plasmon can be many eV wide, and another zero could have counted. Its energy hasn't been tested against measurement."], "structure": {"cell": {"a": 3.953, "b": 6.109, "c": 9.172}, "sites": [["Y", "4i", 0, 0, 0.3016], ["Zr", "2b", 0, 0.5, 0.5], ["Rh", "4g", 0, 0.2787, 0]], "relaxed_in": "r²SCAN", "starting_structure": "a calculated one from the Alexandria database"}, "values": {"unscreened_plasma_energy_of_free_electrons_eV": 3.4, "least_unscreened_plasma_energy_over_polarisations_eV": 2.37, "polarisation_of_plasmon_and_onset": "along a", "lowest_plasmon_eV": 13.88, "interband_onset_eV": null, "reflectance_percent": {"450 nm": 52, "550 nm": 54, "633 nm": 56, "650 nm": 56}, "permittivity_at_633_nm": {"ε1": -2.3, "ε2": 21}, "interband_ε2": {"0.5 eV": 64, "0.75 eV": 65, "1 eV": 43, "1.25 eV": 30, "1.5 eV": 25, "2 eV": 21, "3 eV": 14, "5 eV": 7.8}, "plasmonic_quality_−ε1/ε2_at_633_nm": 0.11, "colour_CIELAB": {"L*": 79, "a*": 1, "b*": 2, "C*": 3}, "sunlight_absorbed_by_an_opaque_piece_percent": 40, "daylight_through_a_10_nm_film_percent": 24, "width_of_hyperbolic_range_eV": 0.0, "absorption_of_a_small_sphere_in_water_um2_per_um3": {"400 to 700 nm": 15, "700 to 1350 nm": 5.1}, "mean_interband_ε2_from_800_to_2500_nm": 45}, "ground_state": {"method": "r²SCAN", "program": "dft", "energy_above_hull_meV_per_atom": 37, "magnetic_order": "none"}, "notes_on_the_results": {"notes": ["The free electrons' plasma energy is 3.40 eV (4.1 along a, 3.5 along b and 2.4 along c). The plasmon is given for light polarised along a, where the crystal conducts best. That polarisation's ε₁ first rises through zero at 2.35 eV, but with an ε₂ of 15 that is too damped to count as a plasmon. The lowest zero that is sharp, or has little loss, is the plasmon at 13.88 eV.", "For light polarised along a, the ε₂ of the transitions between bands is already over 1 at 0.3 eV, the lowest energy that is looked at, so no onset is given. A clear window, in which it stays under 1 just above the plasmon, is looked for only where the plasmon lies under 5 eV.", "At 633 nm, depending on the polarisation, it reflects 53% along a, 62% along b and 53% along c, a contrast of 9 points.", "The absorption of a small sphere of it in water has no strong, clear peak between 0.5 and 5 eV, but rises to 67 μm² per μm³ by 5 eV. The sphere's plasmon needs ε₁ near −3.5 and a small ε₂.", "From 2.35 eV to 3.33 eV, ε₁ is negative for one polarisation and positive for another, and that is the widest of several such stretches. But to count as hyperbolic it has to be larger in size than ε₂ in both, and no such range is 0.05 eV wide. Within that stretch it comes nearest at 3.08 eV, where ε is 2.5 + 16i along a, −7.2 + 12i along b and −2.2 + 13i along c."]}, "run_times": {"this_property": ["r²SCAN single point with independent-particle optics (5 atoms, 576 k-points, 288-point k-mesh for the optics, 92 bands, k·p interpolation between the k-points): 52 s on 4 vCPUs (AMD EPYC)."]}}